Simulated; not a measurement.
{"formula": "MnNi3Ga", "space_group": "C2/c", "property": "Bader charges", "method": {"name": "r²SCAN, with Bader's analysis of the density", "program": "our DFT code", "known_error": "In our tests on over 100 crystals, our DFT code's and VASP's mean charges of an element differed by 0.01 e in the median, and by about 0.3 e at most, in perchlorates, where our DFT code's match a calculation with all the electrons."}, "notes": ["Sites are numbered by element in the order of the structure's list, and are given only where an element's atoms differ by 0.05 e or more.", "A Bader charge is not an oxidation state: in a salt it's usually smaller, and in an alloy it also counts how the atoms share the space.", "Our own script averages the atoms' charges, and gives any maximum of the density on a bond between two like atoms of a non-metal or metalloid to those atoms.", "Electrons between the atoms, as in an electride, count as an atom's unless the density has a maximum there.", "The remaining notes are on the crystal's structure and ground state.", "r²SCAN can give a metal moments that are too large, or that the real one lacks, and can choose the wrong order."], "values": {"mean_charges_e": {"Mn": 0.64, "Ni": -0.3, "Ga": 0.25}, "charges_of_unlike_sites_e": {"Ni1": -0.24, "Ni2": -0.38, "Ni3": -0.27}, "mean_basin_volumes_Å3": {"Mn": 10.4, "Ni": 11.9, "Ga": 11.9}}, "structure": {"cell": {"a": 4.242, "b": 13.205, "c": 4.238, "beta": 102.11}, "sites": [["Mn", "4e", 0, 0.1473, 0.25], ["Ni", "4e", 0, 0.55, 0.25], ["Ni", "4e", 0, 0.7498, 0.25], ["Ni", "4e", 0, 0.9502, 0.25], ["Ga", "4e", 0, 0.3547, 0.25]], "relaxed_in": "r²SCAN", "starting_structure": "a calculated one from the Alexandria database"}, "ground_state": {"method": "r²SCAN", "program": "our DFT code", "energy_above_hull_meV_per_atom": 51, "magnetic_order": "antiferromagnetic"}, "run_times": {"this_property": ["Our DFT code, r²SCAN single point with Bader charges (20 atoms, 384 k-points, spin-polarised): 2.0 min on 16 vCPUs (AMD EPYC)."]}}